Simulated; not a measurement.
{"formula": "HfTi2Ni2Pd2As4", "space_group": "Pm", "property": "electric field gradients and quadrupole couplings", "method": {"name": "r²SCAN", "program": "our DFT code", "known_error": "In our tests on 74 crystals, 83 quadrupole couplings of various elements lay typically 10% from the measured ones, and within 25% four times in five, though small ones can be far off."}, "notes": ["The gradients are for atoms at rest. Vzz is the tensor's principal value of largest size. A coupling is the size of eQVzz/h, for the isotope's tabulated quadrupole moment Q (Stone, IAEA, INDC(NDS)-0833, 2021). A site's number counts its element's sites in the structure's order.", "Spin–orbit coupling is left out, which can move the gradients at and beside Hf. In our tests it moved some heavy elements' by next to nothing, and Bi's in Bi₂Se₃ by over half."], "caution": "Some of these results are doubtful; see the notes after them.", "structure": {"cell": {"a": 6.469, "b": 3.768, "c": 7.268, "beta": 90.56}, "sites": [["Hf", "1a", 0, 0, 0], ["Ti", "1a", 0.4895, 0, 0.8678], ["Ti", "1b", 0.5609, 0.5, 0.4847], ["Ni", "1a", 0.4111, 0, 0.232], ["Ni", "1b", 0.6507, 0.5, 0.1201], ["Pd", "1a", 0.8898, 0, 0.613], ["Pd", "1b", 0.1878, 0.5, 0.7398], ["As", "1a", 0.2931, 0, 0.5361], ["As", "1a", 0.7779, 0, 0.2923], ["As", "1b", 0.2825, 0.5, 0.0826], ["As", "1b", 0.761, 0.5, 0.8117]], "relaxed_in": "r²SCAN", "starting_structure": "a calculated one from the Open Quantum Materials Database"}, "values": {"sites": {"Hf": {"Vzz_1e21_V_per_m2": -12.2, "asymmetry": 0.2, "isotope": "177Hf", "quadrupole_coupling_size_MHz": 996, "highest_NQR_line_MHz": 213}, "Ti1": {"Vzz_1e21_V_per_m2": -1.15, "asymmetry": 0.13, "isotope": "49Ti", "quadrupole_coupling_size_MHz": 6.86, "highest_NQR_line_MHz": 1.47}, "Ti2": {"Vzz_1e21_V_per_m2": 2.71, "asymmetry": 0.68, "isotope": "49Ti", "quadrupole_coupling_size_MHz": 16.2, "highest_NQR_line_MHz": 3.3}, "Ni1": {"Vzz_1e21_V_per_m2": -2.19, "asymmetry": 0.52, "isotope": "61Ni", "quadrupole_coupling_size_MHz": 8.57, "highest_NQR_line_MHz": 4.47}, "Ni2": {"Vzz_1e21_V_per_m2": 3.34, "asymmetry": 0.08, "isotope": "61Ni", "quadrupole_coupling_size_MHz": 13.1, "highest_NQR_line_MHz": 6.55}, "Pd1": {"Vzz_1e21_V_per_m2": null}, "Pd2": {"Vzz_1e21_V_per_m2": null}, "As1": {"Vzz_1e21_V_per_m2": -3.15, "asymmetry": 0.95, "Vzz_axis": "along b", "isotope": "75As", "quadrupole_coupling_size_MHz": 23.7, "highest_NQR_line_MHz": 13.5}, "As2": {"Vzz_1e21_V_per_m2": -13.6, "asymmetry": 0.33, "Vzz_axis": "towards a neighbouring Hf", "isotope": "75As", "quadrupole_coupling_size_MHz": 103, "highest_NQR_line_MHz": 52.2}, "As3": {"Vzz_1e21_V_per_m2": 10.9, "asymmetry": 0.06, "Vzz_axis": "towards a neighbouring Pd", "isotope": "75As", "quadrupole_coupling_size_MHz": 82.3, "highest_NQR_line_MHz": 41.2}, "As4": {"Vzz_1e21_V_per_m2": 5.93, "asymmetry": 0.07, "Vzz_axis": "at 24° to its shortest bond (to Ni)", "isotope": "75As", "quadrupole_coupling_size_MHz": 44.6, "highest_NQR_line_MHz": 22.3}}}, "ground_state": {"method": "r²SCAN", "program": "our DFT code", "energy_above_hull_meV_per_atom": 24, "magnetic_order": "none"}, "repeats": [{"of": "a calculation of field gradients", "report": ["Where the record gives no value, any figure that this repeat has for it isn't a value either.", "Electric field gradients at As, by VASP in r²SCAN, for the crystal at rest. Vzz is the tensor's principal value of largest size, in 10²¹ V/m², and η its asymmetry. C_Q is the size of eQVzz/h, for ⁷⁵As, which has spin 3/2 and Q = +311 mb. Every atom is held where it was in our DFT code's calculation of the field gradients.", "As1: Vzz = ±3.13 and η = 0.99, so ⁷⁵As has C_Q = 23.5 MHz and its NQR line at 13.6 MHz.", "As2: Vzz = −13.3 towards a neighbouring Hf and η = 0.30, so ⁷⁵As has C_Q = 100 MHz and its NQR line at 50.9 MHz.", "As3: Vzz = +10.6 towards a neighbouring Pd and η = 0.04, so ⁷⁵As has C_Q = 79.8 MHz and its NQR line at 39.9 MHz.", "As4: Vzz = +5.73 at 24° to its shortest bond (to Ni) and η = 0.03, so ⁷⁵As has C_Q = 43.1 MHz and its NQR line at 21.5 MHz.", "Of these sites As2 counts, since its gradient is the largest.", "Vzz at other sites: Hf −11.9, Ti1 −1.18, Ti2 +2.66, Ni1 −1.95, Ni2 +3.02, Pd1 −4.32, Pd2 +2.01. Vzz at Pd is unsure, since it's what is left of large parts that cancel, on which our codes have disagreed.", "Spin–orbit coupling is left out, which can move the gradients at and beside Hf.", "In our tests in r²SCAN, gradients of over 10²¹ V/m² differed between the two codes by 2.5% in the median, and by 14% or more at one site in ten.", "The number of sites follows from the structure, which the repeat holds, so it isn't checked."]}], "notes_on_the_results": {"notes": ["In 10²¹ V/m², Vzz comes out as −3.65 (asymmetry 0.40) at Pd1 and +1.55 (asymmetry 0.18) at Pd2. That isn't given as a value, since it's what is left of large parts that cancel, on which our codes have disagreed.", "By Löwdin's projections, As2's p orbital along the axis of Vzz holds 1.37 electrons, and the two across it 1.25 each on average; As3's p orbital along the axis of Vzz holds 1.23 electrons, and the two across it 1.33 each on average; As4's p orbital along the axis of Vzz holds 1.28 electrons, and the two across it 1.32 each on average. These counts move charge from anions to cations, so they compare only between sites with like neighbours, and to about 0.03 electron. In our tests an imbalance of under 0.2 electron followed the gradient poorly.", "The gradient at Ni1 and Ni2 is less sure than the known error says. In our repeats of gradients over 0.3 × 10²¹ V/m² that passed our other checks, our DFT code's and VASP's sizes differed by over a quarter at 17 of 48 sites of Ni and 12 of 44 of Ir, against 4% of all others.", "At Hf, Ti1, Ti2, Ni1 and Ni2, a coarser mesh of k-points may change the gradient by up to a quarter, or by 0.04 × 10²¹ V/m² where it is small.", "Where the asymmetry is near 1, Vzz's sign and axis say little."]}, "run_times": {"this_property": ["Our DFT code, r²SCAN single point with electric field gradients, 2 runs (11 atoms): 32 s (500 k-points) and 79 s (1,008 k-points) on 16 vCPUs (Intel Xeon).", "Our DFT code, r²SCAN single point (11 atoms, 500 k-points): 52 s on 16 vCPUs (Intel Xeon).", "Together these used 43 vCPU-minutes."]}}